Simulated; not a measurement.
{"step": "CH3OH* → CH2OH* + H*", "covered_by": "F*, 14 in the cell, or 12.8 a nm²", "face": "Ir(211)", "about": "Part of a network of reactions for the thermal atomic layer deposition of Ir on itself. The slab was cut from the crystal at rev-vdW-DF2's lattice (a = 3.859 Å), and is 8.5 Å thick, with its lowest 50% of atoms held. It has (111) terraces three atoms wide, between (100) steps. In rev-vdW-DF2's tests of this slab with Cl, CO and an adatom, a finer k-mesh than the energies' moved an energy of adsorption by up to 0.008 eV (0.4%), a wider cell (where the site was the same) by 0.009 eV (0.5%), and more held layers by 0.02 eV (1.2%), where the percentages are of those energies' mean size.", "method": "Plane-wave PAW DFT in our DFT code. rev-vdW-DF2 made the structures and vibrations, from starts that learned potentials proposed, and r²SCAN+rVV10, optB88-vdW and RPBE are single points on those structures. optB88-vdW is close kin to rev-vdW-DF2, so their agreement shows little. RPBE has no dispersion, so it binds large fragments too weakly, to the slab and to each other. A star marks what is adsorbed. Energies are electronic, with no zero-point energy unless they say so. PET-MAD ran with D3 dispersion. The slab is Ir72, with its lowest 36 atoms held, in a cell of 1.09 nm² by 25 Å, with a dipole correction. Its k-mesh is 2×2 shifted for structures and 3×3 shifted for energies, which are extrapolated from a Gaussian smearing of 0.2 eV. Each energy had a search for lower electronic states. rev-vdW-DF2's also tested for a magnet, and the other methods have spin only where it found one. In a bond or a structure the slab's atoms are marked (s) and the layer's (l), and z is from the slab's highest atom under the layer alone. Atoms count as bonded within 1.22 times the sum of their covalent radii plus 0.1 Å, and hollows of different stacking aren't told apart. Wavenumbers are with the slab held still, so by the reduced mass the stretch of a bond to one of its atoms is too low, by up to about half where that atom is much the lighter. The layer is held still too, so the stretch of a heavy atom's bond to one of its light atoms can be several times too low. The layer's copies are spectators, and whatever the equation names is added to them. Every structure has that same count, which stay whole on the slab but are arranged anew, and its energy is taken against the layer alone, as its own search arranged it, which needn't be the lowest way. What is added can squeeze the spectators into the rest of a small cell, which can cost more than on a wide face at this coverage. Only a metal atom that is added, bare or in a complex, may bond to spectators, and not if one of its ligands is their like. Any other bond to one counts as another species, and so as another step. Whether such a layer would form, or last at a process's temperature, isn't tested here. Each reactant and product is at its lowest found, in a cell of its own with the whole layer.", "the_layer_alone_in_rev-vdW-DF2": {"copies_by_their_bonds": {"F to 2 Ir": 8, "F to 1 Ir": 6}}, "search": "The learned potential PET-MAD began 18 scans and 40 guesses with the bonds half made, tried tops in 112 further arrangements of the spectators, and refined the lowest. Another search began from a low pose of CH3OH* that DFT had relaxed. DFT tried only the lowest few paths, and a lower one may exist. Moves between sites, of the spectators too, are taken to be faster than the step.", "known_errors": ["Against 15 barriers of small molecules on Ru, Rh, Ir and NiAl, derived from measurements (three are those of functionals that match molecular beams, one of them RPBE), the mean absolute error was 0.41 eV (46% of the mean size) in rev-vdW-DF2, 0.50 (55%) in r²SCAN+rVV10, 0.35 (39%) in optB88-vdW and 0.16 (18%) in RPBE. On average rev-vdW-DF2 put the 7 from the gas 0.56 eV (77%) too low, the 5 splittings on the surface 0.29 eV (31%) too low and the 3 recombinations 0.28 eV (22%) too high. In rev-vdW-DF2, 29 differences between them of over 0.2 eV (0.87 on average) were 58% off, and 86% had the right sign. So rev-vdW-DF2 missed our pass mark (0.2 eV and 25%, with differences under 50% off and 85% right in sign). RPBE met it. Trends between faces are barely tested. No measured case had a halogen, a precursor or a large ligand, or was on Mo or a silicide.", "That check is of clean faces. Among spectators only two values were checked, water's binding among O on Ru and CO's barrier to burning among O on Rh (with 0.44 of a layer, against the measured 0.5), and the mean absolute error was 0.18 eV (20% of the mean size) in rev-vdW-DF2, 0.33 (37%) in r²SCAN+rVV10, 0.18 (21%) in optB88-vdW and 0.27 (30%) in RPBE. These are too few for a pass.", "A lower arrangement may exist. A fragment that is no step's reactant has seldom had such a start.", "Of 161 random states and tops on covered faces, a search twice as long from another seed found one lower by over 0.1 eV for 29 (18%), by 1.12 eV at most, and only a higher one for 25. It found one for 1 of the 2 that had none.", "In 14 random cases with no spin in the narrower cells, VASP's r²SCAN+rVV10 gave the saddles' heights over their two ends within 0.008 eV of this program's on average (1.0% of their mean size), and 0.04 eV at worst."], "outcome": "The top is a saddle that was converged on DFT's forces, with a negative curvature along its mode. DFT relaxations from its two sides gave the structures before and after it. Those could stop at 0.05 eV/Å, so either may be a shelf and no true minimum.", "top_above_the_reactants_eV": {"covered": {"rev-vdW-DF2": 0.63, "r²SCAN+rVV10": 0.5, "optB88-vdW": 0.76, "RPBE": 0.9, "range": "0.40 eV, 57% of their mean size (0.26 eV without RPBE)"}, "clean": {"rev-vdW-DF2": 0.46, "r²SCAN+rVV10": 0.39, "optB88-vdW": 0.56, "RPBE": 0.56}}, "top_above_the_free_molecule_eV": {"covered": {"rev-vdW-DF2": -1.03, "r²SCAN+rVV10": -0.95, "optB88-vdW": -0.93, "RPBE": -0.12, "range": "0.91 eV, 120% of their mean size (0.10 eV without RPBE)", "signs": "agree"}, "clean": {"rev-vdW-DF2": -0.46, "r²SCAN+rVV10": -0.72, "optB88-vdW": -0.37, "RPBE": 0.29}}, "top_above_the_products_eV": {"covered": {"rev-vdW-DF2": 0.43, "r²SCAN+rVV10": 0.45, "optB88-vdW": 0.42, "RPBE": 0.35, "range": "0.10 eV, 24% of their mean size (0.03 eV without RPBE)"}}, "reaction_energy_eV": {"covered": {"rev-vdW-DF2": 0.2, "r²SCAN+rVV10": 0.06, "optB88-vdW": 0.35, "RPBE": 0.55, "range": "0.49 eV, 169% of their mean size (0.29 eV without RPBE)", "signs": "agree"}}, "rise_of_the_top_from_the_clean_face_eV": {"rev-vdW-DF2": -0.58, "r²SCAN+rVV10": -0.23, "optB88-vdW": -0.56, "RPBE": -0.42, "range": "0.35 eV, 78% of their mean size (0.35 eV without RPBE)", "signs": "agree"}, "rates": {"about": "By transition-state theory, at kT/h over the highest in free energy of the top and the two sides, with no tunnelling, diffusion or count of equivalent paths. Where two fragments meet, a constant is per site, and is to be multiplied by both coverages. The adsorbate's atoms vibrate harmonically on a rigid slab, with imaginary modes and those under 50 cm⁻¹ raised to that, which understates the entropy of what is loosely bound. They leave out the layer's own vibrations and the entropy of its arrangements.", "°C": [200, 300, 400], "forward": {"rev-vdW-DF2_zero_point_change_to_the_top_eV": -0.16, "rev-vdW-DF2_prefactor_over_the_top_at_300_°C_per_s": "1.6e+12", "log10_rate_constant_per_s": {"rev-vdW-DF2": [7.1, 8.0, 8.7], "r²SCAN+rVV10": [8.4, 9.1, 9.6], "optB88-vdW": [5.7, 6.9, 7.7], "RPBE": [4.2, 5.6, 6.6], "range": [4.2, 3.5, 3.0], "range_without_RPBE": [2.7, 2.2, 1.9]}}, "backward": {"rev-vdW-DF2_zero_point_change_to_the_top_eV": -0.04, "rev-vdW-DF2_prefactor_over_the_top_at_300_°C_per_s": "1.1e+13", "log10_rate_constant_per_s": {"rev-vdW-DF2": [8.8, 9.6, 10.1], "r²SCAN+rVV10": [8.6, 9.5, 10.0], "optB88-vdW": [8.9, 9.7, 10.2], "RPBE": [9.7, 10.3, 10.8], "range": [1.1, 0.8, 0.8], "range_without_RPBE": [0.3, 0.2, 0.2]}}, "from_the_gas": {"about": "Of an ideal gas that is trapped at every collision, and then either leaves or takes this step, on 15 sites a nm². It assumes a free way to where the path begins, which may be a ready hole in the layer, so the real chance may be orders of magnitude lower.", "collisions_per_site_and_s_at_10_Pa": [14000.0, 13000.0, 12000.0], "log10_chance_per_collision_if_the_way_in_is_free": {"rev-vdW-DF2": [0.0, 0.0, 0.0], "r²SCAN+rVV10": [0.0, 0.0, 0.0], "optB88-vdW": [0.0, 0.0, 0.0], "RPBE": [-2.9, -3.2, -3.4], "range": [2.9, 3.2, 3.4], "range_without_RPBE": [0.0, 0.0, 0.0]}}}, "in_rev-vdW-DF2": {"apart": {"CH3OH*": "O to 1 Ir", "CH2OH*": "C to 1 Ir; O to 1 Ir", "H*": "H to 2 Ir"}, "along_the_path": {"before": {"eV_against_the_top_on_the_structures_mesh": -0.64, "parting_C1–H2_Å": 1.09, "bonded": "O to 1 Ir"}, "top": {"eV_against_the_top_on_the_structures_mesh": 0.0, "parting_C1–H2_Å": 1.46, "bonded": "C to 1 Ir; H to 1 Ir; O to 1 Ir"}, "after": {"eV_against_the_top_on_the_structures_mesh": -0.29, "parting_C1–H2_Å": 2.1, "bonded": "C to 1 Ir; H to 2 Ir; O to 1 Ir"}}, "at_the_top": {"bonds_to_the_slab_Å": {"C1–Ir(s)": [2.26], "H2–Ir(s)": [1.74], "O5–Ir(s)": [2.17]}, "own_bonds_Å": {"C1–H3": 1.1, "C1–H4": 1.09, "C1–O5": 1.39, "O5–H6": 1.02}, "bader_charge_e": 0.49, "bader_charges_e": {"C1": 0.42, "H2": 0.04, "H3": 0.17, "H4": 0.18, "O5": -0.98, "H6": 0.65}, "work_function_eV": {"the_layer_alone": 7.7, "with_it": 7.38}, "wavenumbers_cm-1": "735i 146 209 236 294 403 551 939 1052 1081 1095 1172 1341 1408 1671 2785 3002 3127", "to_the_nearest_spectators_Å": ["H6–F(l) 1.55", "H4–F(l) 2.20", "H3–F(l) 2.24"], "structure_Å": "C1 0.00 0.00 1.90; H2 0.30 0.38 0.52; H3 -0.28 1.03 2.15; H4 0.99 -0.36 2.18; O5 -0.99 -0.95 2.11; H6 -1.88 -0.46 2.22; Ir(s) -0.72 -0.91 -0.04; F(l) -2.83 0.72 1.86; F(l) 1.58 -2.45 1.81; F(l) 0.50 2.77 0.99"}}, "doubts": ["The barrier to getting through the layer from the gas has no estimate here, and may be what limits this step."], "run_times": ["a search for a fragment's layers with the learned potential PET-MAD (98 atoms): 3,313 s on 16 vCPUs (AMD EPYC).", "anneals by molecular dynamics, and relaxations with a learned potential, and not DFT (86 atoms): 99 s on one shared H100.", "relaxations with a learned potential, and not DFT (86 atoms): 2 s on one shared H100.", "rev-vdW-DF2 relaxation of a slab in our DFT code, 4 runs (86 atoms): 66 to 117 s each on 16 vCPUs (AMD EPYC).", "rev-vdW-DF2 single point on a slab in our DFT code, with a search for lower electronic states, 3 runs (86 to 92 atoms): 36 to 470 s each on 16 vCPUs (AMD EPYC).", "a search for a fragment's poses with the learned potential PET-MAD (78 atoms): 302 s on 16 vCPUs (Intel Xeon).", "a search for a step's saddles with the learned potential PET-MAD, 3 runs (78 to 92 atoms): 1,077 to 2,590 s each on 16 vCPUs (AMD EPYC, Intel Xeon).", "a search for a fragment's poses among spectators with the learned potential PET-MAD (92 atoms): 600 s on 16 vCPUs (Intel Xeon).", "rev-vdW-DF2 search for a saddle and its ends in our DFT code, with the learned potential PET-MAD choosing the steps, 2 runs (92 atoms): 697 to 880 s each on 16 vCPUs (AMD EPYC).", "r²SCAN+rVV10 single point on a slab in our DFT code, with a search for lower electronic states, 2 runs (86 to 92 atoms): 187 to 256 s each on 16 vCPUs (AMD EPYC).", "optB88-vdW single point on a slab in our DFT code, with a search for lower electronic states, 2 runs (86 to 92 atoms): 60 to 185 s each on 16 vCPUs (AMD EPYC, Intel Xeon).", "RPBE single point on a slab in our DFT code, with a search for lower electronic states, 2 runs (86 to 92 atoms): 53 to 91 s each on 16 vCPUs (AMD EPYC, Intel Xeon).", "rev-vdW-DF2 force constants of an adsorbate by finite differences in our DFT code (92 atoms): 1,524 s on 16 vCPUs (Intel Xeon)."]}